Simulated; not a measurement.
{"formula": "CeV2Al20", "space_group": "Fd-3m", "property": "electric field gradients and quadrupole couplings", "method": {"name": "r²SCAN", "program": "dft", "known_error": "In our tests on 74 crystals, 83 quadrupole couplings of various elements lay typically 10% from the measured ones, and within 25% four times in five, though small ones can be far off."}, "notes": ["The gradients are for atoms at rest. Vzz is the tensor's principal value of largest size. A coupling is the size of eQVzz/h, for the isotope's tabulated quadrupole moment Q (Stone, IAEA, INDC(NDS)-0833, 2021). A site's number counts its element's sites in the structure's order.", "Spin–orbit coupling is left out, which can move the gradients at and beside Ce. In our tests it moved some heavy elements' by next to nothing, and Bi's in Bi₂Se₃ by over half.", "The remaining notes are on the crystal's structure and ground state.", "r²SCAN leaves the 4f electron of trivalent Ce at the Fermi level, which can make an insulator a metal. A partly filled 4f shell has several states in r²SCAN, and a calculation can end in one that is up to 0.1 eV per atom above the lowest."], "caution": "Some of these results are doubtful; see the notes after them.", "structure": {"origin_choice": 2, "cell": {"a": 14.419}, "sites": [["Ce", "8a", 0.125, 0.125, 0.125], ["V", "16d", 0.5, 0.5, 0.5], ["Al", "16c", 0, 0, 0], ["Al", "48f", 0.4877, 0.125, 0.125], ["Al", "96g", 0.0589, 0.0589, 0.3255]], "relaxed_in": "r²SCAN", "starting_structure": "a measured one from the Crystallography Open Database"}, "values": {"sites": {"Ce": {"Vzz_1e21_V_per_m2": 0.0}, "V": {"Vzz_1e21_V_per_m2": -2.43, "asymmetry": 0.0, "isotope": "51V", "quadrupole_coupling_size_MHz": 3.06, "highest_NQR_line_MHz": 0.656}, "Al1": {"Vzz_1e21_V_per_m2": -1.6, "asymmetry": 0.0, "Vzz_axis": "along ⟨111⟩ (towards a neighbouring Ce)", "isotope": "27Al", "quadrupole_coupling_size_MHz": 5.67, "highest_NQR_line_MHz": 1.7}, "Al2": {"Vzz_1e21_V_per_m2": -3.46, "asymmetry": 0.19, "Vzz_axis": "along ⟨110⟩ (towards a neighbouring V)", "isotope": "27Al", "quadrupole_coupling_size_MHz": 12.3, "highest_NQR_line_MHz": 3.65}, "Al3": {"Vzz_1e21_V_per_m2": 1.63, "asymmetry": 0.54, "Vzz_axis": "along ⟨110⟩", "isotope": "27Al", "quadrupole_coupling_size_MHz": 5.78, "highest_NQR_line_MHz": 1.65}}}, "ground_state": {"method": "r²SCAN", "program": "dft", "energy_above_hull_meV_per_atom": 0, "magnetic_order": "none"}, "notes_on_the_results": {"notes": ["At Al1, a coarser mesh of k-points changes the gradient by 8%.", "By Löwdin's projections, Al1's p orbital along the axis of Vzz holds 0.67 electrons, and the two across it 0.59 each on average; Al2's p orbital along the axis of Vzz holds 0.83 electrons, and the two across it 0.67 each on average; Al3's p orbital along the axis of Vzz holds 0.67 electrons, and the two across it 0.73 each on average. These counts move charge from anions to cations, so they compare only between sites with like neighbours, and to about 0.03 electron. In our tests an imbalance of under 0.2 electron followed the gradient poorly.", "At V, a coarser mesh of k-points may change the gradient by up to a quarter, or by 0.04 × 10²¹ V/m² where it is small."]}, "run_times": {"this_property": ["r²SCAN single point with electric field gradients, 2 runs (46 atoms): 24 s (4×4×4 k-mesh) and 32 s (5×5×5 k-mesh) on 16 vCPUs (AMD EPYC).", "r²SCAN single point (46 atoms, 5×5×5 k-mesh): 48 s on 16 vCPUs (AMD EPYC).", "Together these used 28 vCPU-minutes."]}}